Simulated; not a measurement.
{"formula": "Tl3MoF6", "space_group": "R-3m", "property": "orbital make-up of the electronic states", "method": {"name": "r²SCAN+U (U = 2.7 eV on Mo), with Löwdin's projections of the states", "program": "our DFT code", "known_error": "In our tests on eleven compounds of Cr to Ni, VASP's U, which acts on other orbitals than our DFT code's, gave the d states 1 to 9 points more of the valence edge, in one made the lowest empty state another band's, and moved the d states' centre up by up to 0.4 eV and the anion's p down by up to 0.6 in the five where those were compared, while another choice of orbitals often changes a share by 10 to 60% of itself."}, "notes": ["Our DFT code projects the states on free atoms' orbitals, made orthogonal by Löwdin's method, and our own script averages over energy, so counts and shares are approximate.", "A shell's centre is the mean energy of the middle 80% of its filled states, over all its element's atoms, and its marks are the means around their 10% and 90% points. Its count includes its share of the bonds, so a formally empty shell has one too.", "What a shell has below the lowest energy that is counted, as in the 2s bands of N, O and F, is left out, so its count can be short.", "Energies are from the valence-band top, and states are counted down to −12 eV, or −17 for Tl 6s. A shell may have gaps between its marks, so its centre is a mean and needn't be a level. Weight in a distant band can pull a mark far out, and the centre too.", "The U lowers the filled states of the shell that it acts on and raises the empty ones, so these figures depend on its size.", "The shares of the highest filled and the lowest empty state are means over any states that are degenerate with them. Those within 0.3 eV can differ, since a flatter band nearby can outweigh that state.", "The rest of the states lies in shells that aren't named, such as most elements' outer s, or in no orbital, as between the atoms. Most metals' empty p shells aren't projected on, so their neighbours' counts and shares take in part of that weight.", "These states are calculated without spin–orbit coupling, which would split Tl 6p.", "The remaining notes are on the crystal's structure and ground state.", "The gap in r²SCAN+U may be too narrow, but a U on Mo or W can also open a gap in a crystal that is really a metal.", "r²SCAN+U can choose the wrong magnetic order, or give one to a crystal that really has none."], "caution": "The crystal's structure or ground state is in some doubt; see the notes after the results.", "structure": {"cell": {"a": 9.595, "c": 14.114}, "sites": [["Tl", "18h", 0.1247, 0.8753, 0.2222], ["Mo", "3a", 0, 0, 0], ["Mo", "3b", 0, 0, 0.5], ["F", "18h", 0.0979, 0.9021, 0.9079], ["F", "18h", 0.1043, 0.8957, 0.5793]], "relaxed_in": "r²SCAN+U (U = 2.7 eV on Mo)", "starting_structure": "a calculated one from the Alexandria database"}, "values": {"filled_shells": {"Tl 6s": {"electrons_per_atom": 1.8, "centre_eV": -3.77, "lower_mark_eV": -6.3, "upper_mark_eV": -1.7}, "Tl 6p": {"electrons_per_atom": 0.5, "centre_eV": -4.36, "lower_mark_eV": -6.2, "upper_mark_eV": -2.0}, "Mo 4d": {"electrons_per_atom": 3.9, "centre_eV": -2.42, "lower_mark_eV": -5.9, "upper_mark_eV": -0.1}, "F 2p": {"electrons_per_atom": 5.6, "centre_eV": -4.18, "lower_mark_eV": -5.6, "upper_mark_eV": -2.9}}, "shares_within_0.3_eV_of_the_valence_band_top_percent": {"Mo 4d": 66, "F 2p": 29, "Tl 6p": 2, "Tl 6s": 1, "the rest": 1}, "shares_within_0.3_eV_of_the_conduction_band_bottom_percent": {"Tl 6p": 81, "F 2p": 4, "Tl 6s": 3, "Mo 4d": 1, "the rest": 11}, "shares_of_the_highest_filled_state_percent": {"Mo 4d": 63, "F 2p": 32, "Tl 6s": 2, "Tl 6p": 1, "the rest": 2}, "shares_of_the_lowest_empty_state_percent": {"Tl 6p": 82, "F 2p": 3, "Tl 6s": 2, "Mo 4d": 1, "the rest": 12}, "other_spins_edge_below_the_valence_band_top_eV": 1.35, "other_spins_edge_above_the_conduction_band_bottom_eV": 0.03, "top_and_bottom_have_opposite_spins": false}, "ground_state": {"method": "r²SCAN+U", "program": "our DFT code", "energy_above_hull_meV_per_atom": 41, "magnetic_order": "ferromagnetic", "kind_of_order_is_decided_in_this_method": false}, "notes_on_the_results": {"notes": ["The remaining notes are on the crystal's structure and ground state.", "The magnetic order is undecided, since the lowest states are too close to rank with confidence."]}, "run_times": {"this_property": ["Our DFT code, r²SCAN+U single point with density of states (20 atoms, 4×4×4 k-mesh, 8×8×8 k-mesh for the density of states, spin-polarised): 92 s on 16 vCPUs (Intel Xeon)."]}}